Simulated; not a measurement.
{"formula": "BaAg2S2", "space_group": "I4/mmm", "property": "band gap", "method": {"name": "HSE06, without phonons or spin–orbit coupling, but for the values that name the coupling", "program": "dft", "known_error": "In our tests on 80 compounds of Cu or Ag, HSE06 missed the measured gap by 0.35 eV on average, and was usually too narrow."}, "notes": ["HSE06's band edges were sought on its k-mesh, at points where the ground state's bands lie at or near their edges, and where its own levels pointed to a narrower gap. So a place that symmetry doesn't fix is usually taken from those bands, and is only rough.", "Coordinates of k are in the reciprocal axes of the conventional cell."], "caution": "The crystal's structure or ground state is in some doubt; see the notes after the results.", "structure": {"cell": {"a": 4.075, "c": 13.706}, "sites": [["Ag", "4d", 0, 0.5, 0.25], ["Ba", "2a", 0, 0, 0], ["S", "4e", 0, 0, 0.3774]], "relaxed_in": "r²SCAN", "starting_structure": "a calculated one from the Open Quantum Materials Database"}, "values": {"band_gap_eV": 1.92, "gap_type": "indirect", "valence_top_at": "near k = (0.14, 0.14, 1)", "conduction_bottom_at": "Γ", "least_direct_gap_eV": 2.02, "least_direct_gap_at": "Γ", "band_gap_with_spin_orbit_eV": 1.91}, "ground_state": {"method": "r²SCAN", "program": "dft", "energy_above_hull_meV_per_atom": 44, "band_gap_eV": 1.38, "magnetic_order": "none"}, "notes_on_the_results": {"notes": ["The gap with spin–orbit coupling is HSE06's, less the 0.01 eV that the coupling takes from the gap in r²SCAN on this structure.", "The remaining notes are on the crystal's structure and ground state.", "The crystal lies 44 meV per atom above another structure of this formula, one from our own calculations in space group R-3.", "Another structure of this formula, a measured one (COD 1509711) in space group P-3m1, lies 18 meV per atom below the crystal."]}, "run_times": {"this_property": ["HSE06 single point with band energies (5 atoms, 147 k-points, bands at 4 k-points): 15 s on 16 vCPUs (AMD EPYC).", "r²SCAN+SOC single point with band energies (5 atoms, 72 k-points, with a search for the band edges over many further k-points): 7 s on 16 vCPUs (AMD EPYC).", "Together these used 5.9 vCPU-minutes.", "Of these, the runs added for a study of the band edges with spin–orbit coupling (methods run: r²SCAN+SOC) used 1.9 vCPU-minutes.", "A calculation may also rest on runs that weren't added for it."]}}